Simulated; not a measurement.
{"formula": "SrPd3Hf4O12", "space_group": "Im-3", "property": "band gap", "method": {"name": "HSE06, without phonons or spin–orbit coupling, but for the values that name the coupling", "program": "dft", "known_error": "We have no test on such crystals, and in our tests on nine compounds of Pd, Pt or Ir without moments, none an oxide, fluoride or chloride, HSE06 missed the measured gap by 0.3 eV on average, either way."}, "notes": ["If this gap lies between the filled and the empty d levels of Pd, excitations within that shell can absorb light far below it.", "The change that spin–orbit coupling makes to the gap is from HSE06 made self-consistent with it.", "Coordinates of k are in the reciprocal axes of the conventional cell."], "values": {"band_gap_eV": 2.98, "gap_type": "direct", "valence_top_at": "Γ", "conduction_bottom_at": "Γ", "least_direct_gap_eV": 2.98, "band_gap_with_spin_orbit_eV": 2.98, "least_direct_gap_with_spin_orbit_eV": 2.98}, "structure": {"cell": {"a": 7.849}, "sites": [["Sr", "2a", 0, 0, 0], ["Pd", "6b", 0, 0.5, 0.5], ["Hf", "8c", 0.25, 0.25, 0.25], ["O", "24g", 0, 0.1715, 0.3007]], "relaxed_in": "r²SCAN", "starting_structure": "a calculated one from the Alexandria database"}, "ground_state": {"method": "r²SCAN", "program": "dft", "energy_above_hull_meV_per_atom": 83, "band_gap_eV": 1.49, "band_gap_with_spin_orbit_eV": 1.48, "magnetic_order": "none"}, "notes_on_the_results": {"notes": ["The valence bands are as high at a point near k = (0.17, 0.06, 0), to within 0.01 eV."]}, "run_times": {"this_property": ["HSE06 single point with band energies, 2 runs (20 atoms, bands at 1 k-point): 15 s (3×3×3 k-mesh) and 23 s (4×4×4 k-mesh) on 16 vCPUs (AMD EPYC).", "HSE06+SOC single point with band energies (20 atoms, 3×3×3 k-mesh, bands at 1 k-point): 60 s on 32 vCPUs (AMD EPYC).", "Together these used 42 vCPU-minutes."]}}